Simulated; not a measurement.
{"formula": "C14H12BBrN2O2", "space_group": "C2/m", "property": "spin–orbit splittings at the band edges", "method": {"name": "r²SCAN with spin–orbit coupling", "program": "dft", "known_error": "In our tests on 11 semiconductors with no atom heavier than tellurium, r²SCAN's split-off energies were typically 5% under the measured ones (in Carrier and Wei, arXiv:cond-mat/0403409), while its gaps are usually too narrow, and its spin splittings have had only one test against measurement (Sakano et al., arXiv:1205.3005)."}, "notes": ["The bands, and so the gap, were made self-consistent with spin–orbit coupling, with no atom moved.", "The crystal has an inversion, which with time reversal keeps every level twofold, so no band's spins are split.", "Coordinates of k are in the reciprocal axes of the conventional cell.", "The remaining notes are on the crystal's structure and ground state.", "In a crystal of molecules, the gap in r²SCAN+rVV10 was typically 35 to 45% narrower than by G₀W₀ in our tests."], "caution": "The crystal's structure or ground state is in some doubt; see the notes after the results.", "values": {"r²SCAN_gap_without_the_coupling_eV": 2.88, "r²SCAN_gap_with_the_coupling_eV": 2.87, "valence_top_at": "zone-boundary point k = (1, 0, −0.5)", "conduction_bottom_at": "zone-boundary point k = (0.5, 0.5, −0.5)", "valence_spin_splitting_meV": 0, "valence_spin_splitting_coefficient_α_eV_Å": 0, "conduction_spin_splitting_meV": 0, "conduction_spin_splitting_coefficient_α_eV_Å": 0}, "structure": {"cell": {"a": 11.872, "b": 11.597, "c": 9.624, "beta": 97.75}, "sites": [["C", "4i", 0.0744, 0, 0.2242], ["C", "4i", 0.1228, 0, 0.0968], ["C", "4i", 0.2908, 0, 0.5711], ["C", "4i", 0.3742, 0, 0.3142], ["C", "8j", 0.0514, 0.1075, 0.2828], ["C", "8j", 0.0768, 0.2066, 0.2163], ["C", "8j", 0.1243, 0.1977, 0.0905], ["C", "8j", 0.1463, 0.3952, 0.6243], ["C", "8j", 0.1878, 0.3969, 0.4959], ["H", "8j", 0.0133, 0.1099, 0.3791], ["H", "8j", 0.0616, 0.2912, 0.2571], ["H", "8j", 0.1332, 0.3143, 0.6763], ["H", "8j", 0.1438, 0.2756, 0.0357], ["H", "8j", 0.195, 0.0986, 0.8665], ["H", "8j", 0.2045, 0.316, 0.4461], ["B", "4i", 0.2434, 0, 0.716], ["O", "8j", 0.2231, 0.104, 0.7739], ["N", "8j", 0.1464, 0.099, 0.0319], ["Br", "4i", 0.4313, 0, 0.1383]], "relaxed_in": "r²SCAN+rVV10", "starting_structure": "a measured one from the Crystallography Open Database"}, "ground_state": {"method": "r²SCAN+rVV10", "program": "dft", "energy_above_hull_meV_per_atom": 248, "magnetic_order": "none"}, "notes_on_the_results": {"notes": ["Without the coupling, the valence edge at the zone-boundary point k = (1, 0, −0.5) has three levels within 218 meV. With it, the second pair of levels there lies 212 meV lower than the first, and the third 230 meV lower. The closest fit to one threefold level has a split-off energy of 25 meV. That doesn't count as a value, since unrelated levels can fit so small an energy by chance.", "Without the coupling, the conduction edge isn't a threefold level that lies clear of the other bands, so it gets no split-off energy.", "The remaining notes are on the crystal's structure and ground state.", "Its volume ends 8% smaller and its cell's a ends 6% shorter than in the measured structure from which it began. The calculation leaves out thermal and zero-point expansion."]}, "run_times": {"this_property": ["r²SCAN single point, 2 runs (64 atoms): 5 s (18 k-points) and 8 s (75 k-points) on 16 vCPUs (AMD EPYC).", "r²SCAN single point with band energies, 2 runs (64 atoms, 18 k-points): 11 s (bands at 61 k-points) and 11 s (bands at 37 k-points) on 16 vCPUs (AMD EPYC).", "r²SCAN+SOC single point with band energies (64 atoms, 18 k-points, with a search for the band edges over many further k-points): 15 s on 16 vCPUs (AMD EPYC).", "Together these used 13 vCPU-minutes."]}}